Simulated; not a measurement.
{"formula": "PaOTeBr", "space_group": "R3m", "property": "spin–orbit splittings at the band edges", "method": {"name": "r²SCAN with spin–orbit coupling", "program": "dft", "known_error": "In our tests on 11 semiconductors with no atom heavier than tellurium, r²SCAN's split-off energies were typically 5% under the measured ones (in Carrier and Wei, arXiv:cond-mat/0403409), while its gaps are usually too narrow, and its spin splittings have had only one test against measurement (Sakano et al., arXiv:1205.3005)."}, "notes": ["The bands, and so the gap, were made self-consistent with spin–orbit coupling, with no atom moved.", "Coordinates of k are in the reciprocal axes of the conventional cell.", "The remaining notes are on the crystal's structure and ground state.", "Few compounds of Pa have been made, so a missing competing phase is likelier than usual.", "The ground state's two gaps alone don't show whether spin–orbit coupling has inverted the bands.", "Where empty 5f levels set the gap, that in r²SCAN+rVV10 can be far narrower than a hybrid functional's, and we haven't tested it against measurement.", "With spin–orbit coupling a gap in r²SCAN+rVV10 is usually too narrow, unless the bands are inverted, so it needn't be nearer the real one than the gap without."], "caution": "Some of these results are doubtful; see the notes after them.", "structure": {"cell": {"a": 3.882, "c": 22.617}, "sites": [["Pa", "3a", 0, 0, 0], ["O", "3a", 0, 0, 0.3269], ["Te", "3a", 0, 0, 0.7615], ["Br", "3a", 0, 0, 0.5712]], "relaxed_in": "r²SCAN+rVV10", "starting_structure": "a calculated one from the Alexandria database"}, "values": {"r²SCAN_gap_without_the_coupling_eV": 0.48, "r²SCAN_gap_with_the_coupling_eV": 0.36, "valence_top_at": "Γ", "conduction_bottom_at": "near k = (0.29, 0.31, 1.48)", "valence_spin_splitting_meV": 0, "valence_spin_splitting_coefficient_α_eV_Å": "under 0.05", "conduction_spin_splitting_meV": 310}, "ground_state": {"method": "r²SCAN+rVV10", "program": "dft", "energy_above_hull_meV_per_atom": 11, "magnetic_order": "none"}, "notes_on_the_results": {"notes": ["In so narrow a gap the coupling may have inverted the bands, which this calculation doesn't check.", "Without the coupling, neither edge is a threefold level that lies clear of the other bands, so no split-off energy is given.", "Spins at the valence edge: the band's two branches lie within 1 meV of each other. Near Γ they have no splitting that is linear in k, or one with a coefficient under 0.05 eV Å. The fit gives about 0.018, which is too small to be resolved here.", "Spins at the conduction edge: the next level's spin isn't opposed to the edge's. The edge and the nearest level with an opposed spin lie 309 meV apart, with their spins along [0 0 1]. The edge is a valley away from the k-points at which time reversal makes them meet, so it has no linear coefficient. Of such points the band comes nearest to the edge at Γ, 73 meV higher, near which its branches part by 2αk, with α of 0.55 eV Å across [0 0 1] and next to nothing along it."]}, "run_times": {"this_property": ["r²SCAN single point, 2 runs (4 atoms): 6 s (100 k-points) and 12 s (400 k-points) on 4 vCPUs (Intel Xeon).", "r²SCAN single point with band energies, 3 runs (4 atoms, 256 k-points): from 10 s (bands at 25 k-points) to 17 s (bands at 151 k-points) on 4 vCPUs (Intel Xeon), summing to 37 s.", "r²SCAN+SOC single point with band energies (4 atoms, 196 k-points, with a search for the band edges over many further k-points): 6 s on 16 vCPUs (AMD EPYC).", "Together these used 5.3 vCPU-minutes."]}}